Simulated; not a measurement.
{"material": "amorphous SiO₂/largely crystalline HfO₂ with an oxide layer of Na", "family": "dipole layers between amorphous silica and largely crystalline hafnia", "design": {"dopant": "Na", "codopant": null, "share": 50}, "added_cations_1e14_per_cm2": {"Na": 7.26}, "method": "Learned potentials made this structure. NEP89 quenched the two films, and PET-MAD relaxed them, and then, with every mass set to 25 u, melted the middle of the stack at 5000 K, held it at 3200 K for 4.5 ps, cooled it to 1400 K in 9 ps and then to 100 K, and relaxed it. r²SCAN at 500 eV (PAW, Γ point, dipole correction) then relaxed it for up to 12 steps, towards 0.12 eV/Å. Atoms tagged 0 stayed where the potentials put them, and those tagged 2 moved as one body. The undoped stacks' and crystalline oxides' values were calculated beforehand in the DFT code, with the same PAW files. A threshold shift is the vacuum step of a blank, which is the same stack with a layer of HfO₂, less this stack's.", "check_against_measurements": "This method missed its check: for six elements, differences between mean shifts were 0.32 V off, where 0.25 was allowed and predicting no change gives 0.44. That supports a large change's direction, and not its size. The other quantities are unchecked. No measured shift was compared for Na.", "limits": "There is no silicon channel, gate metal or fixed charge, and the layer was put at the interface by hand. The potentials have no explicit long-range electrostatics. PET-MAD's energies favour large dipoles more than r²SCAN's do, so it probably exaggerates differences between layers. The slab's free faces can set its gap. The melt's height is fixed by an assumed volume for each oxide, which the added thickness mostly repeats.", "note": "This is one small glass. Its step scatters from glass to glass by 0.6 to 1.2 V, depending on the layer, so only the mean of many is a prediction. A state's shares are as the DFT code divides it among the atoms, and another division would give other shares.", "zero_of_the_shifts": "The blank only adds HfO₂ to HfO₂, which should shift nothing, yet its vacuum step lies 0.26 ± 0.05 V from that of the stack with no layer, for an unknown cause. So the zero of these shifts is unsure by about that much, and those from the blank were mostly more negative than the measured ones.", "threshold_shift_of_all_cells_V": {"mean": -1.595, "standard_error": 0.097, "cells": 127, "mean_from_the_stack_with_no_layer": -1.33}, "r2SCAN": {"vacuum_step_hafnia_less_silica_eV": 0.666, "slab_gap_eV": 3.291, "highest_filled_state_shares": {"Si": 0.0, "O": 0.95, "Hf": 0.05, "Na": 0.0}, "lowest_empty_state_shares": {"Si": 0.22, "O": 0.66, "Hf": 0.02, "Na": 0.1}, "threshold_shift_V": -2.688, "largest_force_left_eV_per_angstrom": 0.069, "dopants": {"Na": {"effective_coordination_number": 3.93, "oxygen_bond_angstrom": 2.35, "share_of_its_oxygens_on_Si": 0.62, "share_of_its_oxygens_on_Hf": 0.69}}, "Si_O_Si_bridges": 42, "oxygens_on_one_Si": 12, "O_O_bonds": 0}, "structure_from_the_learned_potentials": {"cell_angstrom": [10.5, 10.5, 28.0], "elements": "Si O Si O Si O Si Si O O O Si O Si O O O Si O O O O Si O Si O O O O Si O O O O O O Si Si Si Si Si O O O O O Si O O O O O O O O O Si O O O Si Si O O O Si O Si O O Si Si O O Hf Hf O O Hf O Hf O O O O Hf Hf O Hf O Hf O O Hf O O O O O Hf O Hf O O O O Hf O O O O Hf O O Hf O O Hf Hf O O Hf O Hf Hf O Hf O O O Hf O O O Hf O O O O O O Hf Hf O O Na Na O Na O Na Na Na Na Na O", "tags": "010100001111110111111101100110010010111010000111100000100001010011010010121221122121122112221112211121211111221211112211122212121221221222121222111111111111", "positions_angstrom": [[3.743, 9.258, 7.153], [9.582, 3.829, 12.129], [0.996, 9.025, 6.312], [4.321, 3.793, 10.954], [5.669, 6.847, 7.319], [3.729, 0.395, 7.367], [1.188, 6.043, 5.992], [9.689, 3.949, 5.761], [10.377, 8.847, 11.745], [8.26, 9.829, 12.727], [7.946, 5.811, 13.152], [8.704, 1.222, 9.187], [6.514, 3.894, 12.457], [5.263, 2.954, 12.097], [6.398, 7.084, 8.744], [8.809, 0.728, 14.981], [5.468, 6.481, 12.389], [9.449, 5.351, 12.73], [0.224, 4.409, 9.746], [8.905, 0.017, 10.246], [7.335, 5.559, 10.65], [2.24, 0.896, 12.465], [3.985, 4.706, 6.114], [1.784, 7.13, 12.672], [1.837, 1.03, 10.919], [5.349, 4.508, 5.188], [6.988, 3.467, 7.022], [8.741, 2.623, 10.004], [1.604, 7.732, 18.199], [10.188, 5.199, 8.427], [9.614, 4.097, 7.388], [9.699, 8.72, 14.853], [8.946, 6.193, 8.711], [3.477, 3.138, 6.352], [2.908, 1.782, 9.997], [4.702, 2.614, 8.434], [2.758, 0.566, 16.64], [8.868, 9.295, 11.314], [4.359, 2.457, 9.977], [4.295, 1.884, 7.049], [10.052, 3.269, 10.665], [2.595, 9.152, 6.004], [4.532, 5.652, 7.364], [8.241, 4.316, 5.056], [0.747, 9.041, 7.923], [5.483, 1.745, 10.959], [6.662, 5.505, 12.142], [1.375, 7.521, 10.07], [4.583, 2.433, 13.413], [8.18, 1.117, 6.017], [0.695, 7.567, 5.645], [9.844, 1.242, 8.027], [0.072, 10.287, 5.824], [0.232, 5.026, 5.175], [8.063, 8.088, 10.558], [2.716, 5.594, 5.589], [6.854, 4.629, 5.87], [5.634, 1.477, 6.237], [7.288, 1.22, 8.428], [0.7, 1.957, 14.646], [9.772, 1.103, 6.375], [0.703, 7.445, 11.555], [5.046, 8.304, 6.817], [3.22, 8.6, 8.546], [10.052, 6.302, 11.582], [7.718, 6.754, 9.638], [6.85, 6.189, 6.38], [1.739, 8.838, 9.184], [0.929, 5.877, 7.603], [10.278, 2.436, 5.577], [8.435, 9.68, 14.498], [7.044, 1.832, 6.932], [4.252, 1.425, 19.339], [2.995, 3.073, 20.932], [7.992, 2.912, 18.72], [1.746, 6.565, 22.518], [5.849, 4.819, 22.942], [10.151, 5.402, 14.157], [0.419, 8.299, 16.759], [0.6, 4.816, 22.944], [1.747, 3.067, 22.518], [1.929, 1.673, 17.564], [8.244, 3.066, 20.932], [4.302, 4.822, 19.324], [4.31, 3.38, 17.198], [9.658, 8.315, 21.414], [6.996, 3.067, 22.518], [6.759, 9.13, 18.221], [3.166, 3.071, 18.717], [0.602, 8.316, 22.938], [4.409, 8.319, 21.414], [5.524, 10.069, 21.128], [1.854, 4.74, 18.703], [3.158, 6.675, 18.757], [9.71, 2.982, 17.098], [0.602, 1.318, 22.941], [8.243, 6.57, 20.931], [6.887, 1.127, 18.694], [9.706, 10.018, 17.265], [5.173, 10.158, 18.821], [3.043, 4.821, 22.89], [5.656, 4.867, 17.674], [0.272, 6.564, 21.128], [4.031, 10.232, 17.191], [1.62, 7.477, 15.414], [9.201, 8.225, 19.261], [8.407, 10.11, 18.822], [7.067, 6.348, 17.167], [0.274, 3.068, 21.128], [2.993, 10.066, 20.93], [4.326, 8.325, 19.315], [9.659, 4.815, 21.415], [9.384, 1.393, 19.287], [6.986, 4.736, 19.198], [10.412, 1.215, 16.325], [7.035, 9.026, 14.877], [8.294, 1.321, 22.89], [1.745, 10.066, 22.515], [1.593, 5.746, 14.468], [3.352, 1.335, 15.357], [1.501, 4.553, 15.983], [9.659, 1.318, 21.414], [5.851, 1.317, 22.943], [6.995, 6.568, 22.517], [0.299, 4.714, 17.534], [3.044, 8.317, 22.888], [8.282, 6.412, 18.744], [3.043, 1.319, 22.883], [7.001, 3.407, 16.981], [8.29, 4.818, 22.886], [4.409, 4.819, 21.415], [9.48, 4.77, 19.176], [8.294, 8.318, 22.89], [8.243, 10.069, 20.933], [2.536, 2.37, 13.882], [5.523, 3.068, 21.129], [2.994, 6.568, 20.931], [5.852, 8.32, 22.941], [4.294, 6.358, 17.189], [0.27, 10.066, 21.128], [9.82, 6.474, 17.131], [4.411, 1.317, 21.412], [6.997, 10.068, 22.519], [5.522, 6.57, 21.127], [1.484, 10.15, 16.152], [5.66, 8.084, 16.491], [3.449, 5.778, 11.645], [2.458, 4.301, 13.351], [1.448, 9.259, 13.908], [0.51, 1.996, 10.967], [8.364, 3.679, 15.275], [5.494, 1.916, 15.962], [6.041, 8.596, 12.909], [9.655, 1.515, 13.012], [8.258, 6.943, 15.31], [1.623, 10.118, 10.168]]}, "structure_after_r2SCAN": {"cell_angstrom": [10.5, 10.5, 28.0], "elements": "Si O Si O Si O Si Si O O O Si O Si O O O Si O O O O Si O Si O O O O Si O O O O O O Si Si Si Si Si O O O O O Si O O O O O O O O O Si O O O Si Si O O O Si O Si O O Si Si O O Hf Hf O O Hf O Hf O O O O Hf Hf O Hf O Hf O O Hf O O O O O Hf O Hf O O O O Hf O O O O Hf O O Hf O O Hf Hf O O Hf O Hf Hf O Hf O O O Hf O O O Hf O O O O O O Hf Hf O O Na Na O Na O Na Na Na Na Na O", "tags": "010100001111110111111101100110010010111010000111100000100001010011010010121221122121122112221112211121211111221211112211122212121221221222121222111111111111", "positions_angstrom": [[3.743, 9.258, 7.153], [9.609, 3.791, 12.119], [0.996, 9.025, 6.312], [4.318, 3.736, 10.963], [5.669, 6.847, 7.319], [3.729, 0.395, 7.367], [1.188, 6.043, 5.992], [9.689, 3.949, 5.761], [10.368, 8.808, 11.72], [8.244, 9.779, 12.725], [7.943, 5.746, 13.109], [8.701, 1.202, 9.196], [6.535, 3.803, 12.406], [5.262, 2.873, 12.099], [6.398, 7.084, 8.744], [8.797, 0.636, 14.985], [5.451, 6.37, 12.388], [9.461, 5.313, 12.725], [0.225, 4.381, 9.725], [8.884, -0.017, 10.236], [7.311, 5.507, 10.614], [2.264, 0.899, 12.439], [3.985, 4.706, 6.114], [1.778, 7.084, 12.671], [1.849, 1.016, 10.905], [5.349, 4.508, 5.188], [6.988, 3.467, 7.022], [8.74, 2.608, 9.995], [1.557, 7.568, 18.213], [10.188, 5.199, 8.427], [9.614, 4.097, 7.388], [9.679, 8.621, 14.822], [8.946, 6.193, 8.711], [3.477, 3.138, 6.352], [2.894, 1.76, 9.938], [4.702, 2.614, 8.434], [2.753, 0.418, 16.631], [8.854, 9.26, 11.318], [4.352, 2.419, 9.978], [4.295, 1.884, 7.049], [10.059, 3.239, 10.657], [2.595, 9.152, 6.004], [4.532, 5.652, 7.364], [8.241, 4.316, 5.056], [0.747, 9.041, 7.923], [5.456, 1.67, 10.942], [6.66, 5.418, 12.119], [1.363, 7.497, 10.057], [4.59, 2.363, 13.416], [8.18, 1.117, 6.017], [0.695, 7.567, 5.645], [9.844, 1.242, 8.027], [0.072, 10.287, 5.824], [0.232, 5.026, 5.175], [8.052, 8.054, 10.556], [2.716, 5.594, 5.589], [6.854, 4.629, 5.87], [5.634, 1.477, 6.237], [7.288, 1.22, 8.428], [0.721, 1.808, 14.659], [9.772, 1.103, 6.375], [0.701, 7.405, 11.557], [5.046, 8.304, 6.817], [3.22, 8.6, 8.546], [10.048, 6.261, 11.561], [7.71, 6.728, 9.647], [6.85, 6.189, 6.38], [1.735, 8.818, 9.194], [0.929, 5.877, 7.603], [10.278, 2.436, 5.577], [8.419, 9.594, 14.504], [7.044, 1.832, 6.932], [4.198, 1.277, 19.335], [2.922, 2.93, 20.936], [7.952, 2.773, 18.736], [1.673, 6.422, 22.523], [5.776, 4.677, 22.947], [10.16, 5.367, 14.144], [0.371, 8.158, 16.806], [0.527, 4.673, 22.949], [1.674, 2.925, 22.523], [1.923, 1.54, 17.539], [8.171, 2.924, 20.937], [4.258, 4.679, 19.314], [4.281, 3.223, 17.191], [9.585, 8.172, 21.419], [6.923, 2.925, 22.523], [6.714, 9.007, 18.218], [3.14, 2.927, 18.722], [0.529, 8.173, 22.943], [4.336, 8.177, 21.418], [5.45, 9.926, 21.133], [1.813, 4.588, 18.679], [3.123, 6.522, 18.767], [9.711, 2.839, 17.097], [0.528, 1.175, 22.946], [8.17, 6.428, 20.936], [6.839, 1.007, 18.69], [9.671, 9.886, 17.262], [5.122, 10.004, 18.852], [2.97, 4.678, 22.895], [5.616, 4.728, 17.666], [0.199, 6.421, 21.133], [4.012, 10.08, 17.196], [1.592, 7.37, 15.448], [9.153, 8.088, 19.248], [8.359, 9.972, 18.832], [7.015, 6.228, 17.173], [0.201, 2.925, 21.132], [2.92, 9.924, 20.935], [4.279, 8.169, 19.31], [9.586, 4.673, 21.42], [9.34, 1.258, 19.274], [6.928, 4.604, 19.2], [10.422, 1.074, 16.359], [7.018, 8.941, 14.883], [8.22, 1.178, 22.894], [1.672, 9.923, 22.52], [1.603, 5.644, 14.52], [3.372, 1.16, 15.338], [1.44, 4.399, 15.964], [9.586, 1.175, 21.419], [5.778, 1.175, 22.948], [6.922, 6.426, 22.522], [0.246, 4.582, 17.546], [2.97, 8.175, 22.893], [8.227, 6.277, 18.75], [2.97, 1.177, 22.888], [6.997, 3.285, 16.984], [8.217, 4.676, 22.891], [4.336, 4.676, 21.42], [9.43, 4.632, 19.17], [8.221, 8.176, 22.895], [8.17, 9.926, 20.937], [2.547, 2.294, 13.943], [5.45, 2.925, 21.134], [2.921, 6.425, 20.936], [5.779, 8.178, 22.946], [4.226, 6.203, 17.172], [0.197, 9.924, 21.133], [9.772, 6.341, 17.122], [4.338, 1.175, 21.417], [6.924, 9.925, 22.524], [5.449, 6.427, 21.132], [1.467, 10.008, 16.171], [5.616, 7.956, 16.521], [3.422, 5.666, 11.752], [2.474, 4.225, 13.365], [1.392, 9.137, 13.972], [0.505, 1.954, 10.922], [8.36, 3.457, 15.284], [5.541, 1.676, 16.115], [5.983, 8.49, 12.972], [9.695, 1.421, 13.038], [8.222, 6.829, 15.322], [1.633, 10.093, 10.172]]}, "run_times": ["melt and quench of 2 cells with the learned potential PET-MAD, 64 runs (156 atoms): 2,113 to 5,849 s each on 4 vCPUs (AMD EPYC, Intel Xeon).", "r²SCAN relaxation, 127 runs (156 atoms): 108 to 734 s each on 16 vCPUs (AMD EPYC, Intel Xeon).", "HSE06 single point, 4 runs (156 atoms): 373 to 751 s each on 16 vCPUs (AMD EPYC, Intel Xeon)."]}